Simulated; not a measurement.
{"formula": "C14H12FeN2O6", "space_group": "C2/c", "property": "Bader charges", "method": {"name": "r²SCAN+rVV10, with Bader's analysis of the density", "program": "our DFT code", "known_error": "In our tests on over 100 crystals, our DFT code's and VASP's mean charges of an element differed by 0.01 e in the median, and by about 0.3 e at most, in perchlorates, where our DFT code's match a calculation with all the electrons."}, "notes": ["Sites are numbered by element in the order of the structure's list, and are given only where an element's atoms differ by 0.05 e or more.", "A Bader charge is not an oxidation state: in a salt it's usually smaller, and in an alloy it also counts how the atoms share the space.", "Our own script averages the atoms' charges, and gives any maximum of the density on a bond between two like atoms of a non-metal or metalloid to those atoms.", "The remaining notes are on the crystal's structure and ground state.", "Without a U, the gap in r²SCAN+rVV10 of a compound with moments on an open d shell can be several times too narrow.", "r²SCAN+rVV10 can choose the wrong magnetic order, or give one to a crystal that really has none."], "structure": {"cell": {"a": 21.542, "b": 4.922, "c": 12.485, "beta": 92.19}, "sites": [["N", "8f", 0.0922, 0.0598, 0.4307], ["H", "8f", 0.057, 0.3706, 0.3371], ["H", "8f", 0.0897, 0.2766, 0.7563], ["H", "8f", 0.1233, 0.2241, 0.6317], ["H", "8f", 0.1358, 0.2472, 0.0177], ["H", "8f", 0.2329, 0.23, 0.9154], ["H", "8f", 0.2413, 0.1063, 0.2675], ["Fe", "4a", 0, 0, 0], ["C", "8f", 0.0482, 0.5055, 0.627], ["C", "8f", 0.0967, 0.2406, 0.351], ["C", "8f", 0.1048, 0.3792, 0.684], ["C", "8f", 0.1408, 0.1051, 0.9526], ["C", "8f", 0.1491, 0.2614, 0.2898], ["C", "8f", 0.1949, 0.0926, 0.8959], ["C", "8f", 0.1997, 0.0926, 0.3131], ["O", "8f", 0.0062, 0.3411, 0.5988], ["O", "8f", 0.0461, 0.2405, 0.1147], ["O", "8f", 0.1546, 0.4376, 0.2074]], "relaxed_in": "r²SCAN+rVV10", "starting_structure": "a measured one from the Crystallography Open Database"}, "values": {"mean_charges_e": {"N": -1.33, "H": 0.09, "Fe": 1.57, "C": 0.53, "O": -1.24}, "charges_of_unlike_sites_e": {"H1": 0.12, "H2": 0.09, "H3": 0.09, "H4": 0.09, "H5": 0.06, "H6": 0.09, "C1": 1.74, "C2": 0.55, "C3": 0.45, "C4": 0.5, "C5": 0.53, "C6": -0.03, "C7": -0.02, "O1": -1.28, "O2": -1.27, "O3": -1.17}, "mean_basin_volumes_Å3": {"N": 13.1, "H": 5.7, "Fe": 9.4, "C": 9.0, "O": 14.3}}, "ground_state": {"method": "r²SCAN+rVV10", "program": "our DFT code", "energy_above_hull_meV_per_atom": 247, "magnetic_order": "antiferromagnetic"}, "notes_on_the_results": {"notes": ["The basins leave out 4% of the cell, where the density is under 0.001 electrons per bohr³."]}, "run_times": {"this_property": ["Our DFT code, r²SCAN+rVV10 single point with Bader charges (140 atoms, 40 k-points, spin-polarised): 12 min on 16 vCPUs (AMD EPYC)."]}}